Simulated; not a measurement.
{"formula": "Ba2GaSi", "space_group": "Amm2", "property": "electric field gradients and quadrupole couplings", "method": {"name": "r²SCAN", "program": "dft", "known_error": "In our tests on 74 crystals, none a known magnet or with a U, 83 quadrupole couplings lay typically 10% from the measured ones, but small ones can be far off, and in four salts with nearly degenerate d orbitals Fe's Mössbauer splittings were mostly 1.6 to 3 times too large."}, "notes": ["The gradients are for atoms at rest. Vzz is the tensor's principal value of largest size. A coupling is the size of eQVzz/h, for the isotope's tabulated quadrupole moment Q (Stone, IAEA, INDC(NDS)-0833, 2021). A site's number counts its element's sites in the structure's order.", "The gradients are those of the magnetic state, whose order, uneven filling of the orbitals or slight distortion can give a site a gradient or an asymmetry that the structure's symmetry forbids. Where it makes a site's atoms differ, the largest is given. An NQR line leaves out the hyperfine field of that order, which would split it."], "caution": "Some of these results are doubtful; see the notes after them.", "structure": {"cell": {"a": 4.296, "b": 4.998, "c": 12.56}, "sites": [["Ba", "2a", 0, 0, 0], ["Ba", "2b", 0.5, 0, 0.2791], ["Ga", "2a", 0, 0, 0.6961], ["Si", "2b", 0.5, 0, 0.5808]], "relaxed_in": "r²SCAN", "starting_structure": "a calculated one from the Open Quantum Materials Database"}, "values": {"sites": {"Ba1": {"Vzz_1e21_V_per_m2": -4.12, "asymmetry": 0.61, "isotope": "137Ba", "quadrupole_coupling_size_MHz": 23.5, "highest_NQR_line_MHz": 12.5}, "Ba2": {"Vzz_1e21_V_per_m2": 3.55, "asymmetry": 0.16, "isotope": "137Ba", "quadrupole_coupling_size_MHz": 20.3, "highest_NQR_line_MHz": 10.2}, "Ga": {"Vzz_1e21_V_per_m2": 3.67, "asymmetry": 0.6, "Vzz_axis": "along b", "isotope": "69Ga", "quadrupole_coupling_size_MHz": 15.2, "highest_NQR_line_MHz": 8.02}, "Si": {"Vzz_1e21_V_per_m2": -1.77, "asymmetry": 0.92}}}, "ground_state": {"method": "r²SCAN", "program": "dft", "energy_above_hull_meV_per_atom": 21, "magnetic_order": "ferromagnetic", "kind_of_order_is_decided_in_this_method": false}, "notes_on_the_results": {"notes": ["By Löwdin's projections, Ga's p orbital along the axis of Vzz holds 0.72 electrons, and the two across it 0.76 each on average. These counts move charge from anions to cations, so they compare only between sites with like neighbours, and to about 0.03 electron. In our tests an imbalance of under 0.2 electron followed the gradient poorly.", "At Ba1, Ba2 and Si, a coarser mesh of k-points may change the gradient by up to a quarter, or by 0.04 × 10²¹ V/m² where it is small.", "Where the asymmetry is near 1, Vzz's sign and axis say little.", "The remaining notes are on the crystal's structure and ground state.", "The magnetic order is undecided, since a rougher run with opposed spins, which are slight within the atomic spheres, ended near or below parallel spins and wasn't followed up. DFT often gives a metal weak moments that the real one lacks, so this one's may not be real."]}, "run_times": {"this_property": ["r²SCAN single point with electric field gradients, 2 runs (4 atoms, spin-polarised): 82 s (3,000 k-points) and 3.3 min (7,488 k-points) on 16 vCPUs (AMD EPYC).", "r²SCAN single point (4 atoms, 1,600 k-points, spin-polarised): 53 s on 16 vCPUs (AMD EPYC).", "Together these used 89 vCPU-minutes."]}}